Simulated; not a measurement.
{"formula": "Ca3Mn2Cu2As4", "space_group": "P-3m1", "property": "relaxed structure and formation energy", "method": {"name": "r²SCAN", "program": "dft", "known_error": "On compounds other than oxides and halides in our tests, it missed measured formation enthalpies by 0.06 eV per atom and volumes by 1.6% on average. Its competing phases and elements may have used any of our builds. Put on one zero, their energies agreed within 0.13 meV per atom in nine of ten, but about one magnetic run in fifty ended in another state."}, "notes": ["A learned potential took the relaxation's first steps, and DFT finished it. No distortion of lower symmetry was looked for, except any that an order of spins or orbitals brings, so the crystal may be unstable against one.", "The hull is built from a list of measured and predicted phases of these elements, in the same method. Most of those were relaxed by a learned potential and then loosely by DFT, which in a few left the potential's cell as it was.", "In our tests the cohesive energies of 22 transition metals missed by 0.4 eV per atom on average, and a compound carries its elements' errors in proportion.", "A label such as Ca1 counts that element's sites, in the structure's order.", "Our list of phases has no other structure of this formula, so none was compared.", "A non-collinear magnetic order, of which none was calculated, may be lower.", "r²SCAN can choose the wrong magnetic order, or give one to a crystal that really has none."], "caution": "Some of these results are doubtful; see the notes after them.", "values": {"formation_energy_eV_per_atom": -0.932, "energy_above_hull_meV_per_atom": 1, "cohesive_energy_eV_per_atom": 3.84, "band_gap_eV": 0.06, "gap_is_direct": false, "least_direct_gap_eV": 0.99, "density_g_per_cm3": 4.82, "volume_Å3_per_atom": 20.56, "magnetic_order": "antiferromagnetic", "kind_of_order_is_decided_in_this_method": true, "net_moment_μB_per_formula_unit": 0.0, "dimensions_of_bonding": 3, "is_polar": false, "nearest_neighbours_Å": {"Cu–As": 2.41, "Mn–As": 2.52, "Ca–As": 3.02}, "neighbours": {"Ca1": "6 As at 3.12 Å and 6 Cu at 3.13 Å [CaAs₆ octahedron, angles 84 to 96°]", "Ca2": "6 As (3 at 3.02 and 3 at 3.12 Å) and 3 Cu at 3.11 Å [CaAs₆ octahedron, angles 84 to 94°]", "Mn": "4 As (1 at 2.52 and 3 at 2.57 Å) and 3 Mn at 2.93 Å [MnAs₄ tetrahedron]", "Cu": "3 As at 2.41 Å and 6 Ca (3 at 3.11 and 3 at 3.13 Å) [CuAs₃ trigonal plane]", "As1": "3 Cu at 2.41 Å and 6 Ca at 3.12 Å", "As2": "4 Mn (1 at 2.52 and 3 at 2.57 Å) and 3 Ca at 3.02 Å"}, "shortest_distances_of_other_pairs_Å": {"Ca–Mn": 3.61, "Ca–Ca": 3.96}, "lowest_mixture_of_other_formulas": [{"formula": "CaCuAs", "space_group": "P6_3/mmc", "share_of_atoms": 0.545, "formation_energy_eV_per_atom": -0.946, "structure_is_from": "the Materials Project"}, {"formula": "CaMn2As2", "space_group": "P-3m1", "share_of_atoms": 0.455, "formation_energy_eV_per_atom": -0.918, "structure_is_from": "the Materials Project"}], "energy_above_that_mixture_meV_per_atom": 1}, "structure": {"cell": {"a": 4.181, "c": 14.942}, "sites": [["Ca", "1a", 0, 0, 0], ["Ca", "2c", 0, 0, 0.2652], ["Mn", "2d", "1/3", "2/3", 0.4447], ["Cu", "2d", "1/3", "2/3", 0.8662], ["As", "2d", "1/3", "2/3", 0.1324], ["As", "2d", "1/3", "2/3", 0.6134]], "relaxed_in": "r²SCAN", "before_relaxation": {"source": "a calculated one from the Alexandria database", "space_group": "P-3m1", "cell": {"a": 4.128, "c": 15.037}, "sites": [["Ca", "1a", 0, 0, 0], ["Ca", "2c", 0, 0, 0.2702], ["Mn", "2d", "1/3", "2/3", 0.4447], ["Cu", "2d", "1/3", "2/3", 0.8625], ["As", "2d", "1/3", "2/3", 0.1342], ["As", "2d", "1/3", "2/3", 0.6073]]}}, "notes_on_the_results": {"notes": ["Through its 6 As, Ca1 shares faces with 2 Ca, edges with 6 Ca and 6 Cu, and corners with 12 Ca (Ca–As–Ca 135°) and 6 Cu. Through its 6 As, Ca2 shares a face with 1 Ca, edges with 6 Ca, 3 Mn and 3 Cu, and corners with 6 Ca (Ca–As–Ca 135°), 6 Mn and 3 Cu. Through its 4 As, Mn shares edges with 3 Ca and 3 Mn, and corners with 6 Ca and 6 Mn (Mn–As–Mn 109°). Through its 3 As, Cu shares edges with 6 Ca, and corners with 6 Ca and 6 Cu (Cu–As–Cu 120°).", "The formation energy is relative to fcc Ca, antiferromagnetic δ-Mn (lower in r²SCAN than its usual form), fcc Cu and black As (not its usual form).", "The band gap is indirect, from Γ to L. The least direct gap lies at Γ.", "Calculated moments can open a gap as narrow as this crystal's in one that is really a metal, as r²SCAN's do in TaSe₂, though a real gap may also be wider."]}, "run_times": {"relaxation_and_ground_state": ["The learned potential PET-OMat, first guess at the structure, which DFT may not use (11 atoms): 9 s on 4 vCPUs (AMD EPYC).", "r²SCAN single point, 3 runs (11 atoms, spin-polarised): from 15 s (72 k-points) to 28 s (225 k-points, light settings) on 4 vCPUs (AMD EPYC), summing to 66 s.", "r²SCAN single point, 15 runs (spin-polarised): from 8 s (11 atoms, 288 k-points, light settings) to 2.9 min (44 atoms, 144 k-points) on 16 vCPUs (AMD EPYC), summing to 12 min.", "r²SCAN relaxation, 5 runs (spin-polarised, 6 steps): from 21 s (11 atoms, 225 k-points) to 85 s (44 atoms, 24 k-points) on 16 vCPUs (AMD EPYC), summing to 3.9 min.", "r²SCAN single point with band energies, 2 runs (11 atoms, 576 k-points, spin-polarised): 29 s (bands at 21 k-points) and 48 s (bands at 146 k-points) on 16 vCPUs (AMD EPYC).", "Together these used 4.7 vCPU-hours."]}}